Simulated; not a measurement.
{"formula": "Ag2IrF7", "space_group": "C2/c", "property": "spin–orbit splittings at the band edges", "method": {"name": "r²SCAN with spin–orbit coupling", "program": "dft", "known_error": "In our tests on 11 semiconductors with no atom heavier than tellurium, r²SCAN's split-off energies were typically 5% under the measured ones (in Carrier and Wei, arXiv:cond-mat/0403409), while its gaps are usually too narrow, and its spin splittings have had only one test against measurement (Sakano et al., arXiv:1205.3005)."}, "notes": ["The bands, and so the gap, were made self-consistent with spin–orbit coupling, with no atom moved.", "The crystal has an inversion, which with time reversal keeps every level twofold, so no band's spins are split.", "Coordinates of k are in the reciprocal axes of the conventional cell.", "The remaining notes are on the crystal's structure and ground state.", "r²SCAN puts Cu's and Ag's filled d levels too high, so such a compound's gap is typically 1 to 2 eV too narrow, and can close."], "structure": {"cell": {"a": 13.072, "b": 6.235, "c": 9.018, "beta": 131.13}, "sites": [["Ag", "8f", 0.1931, 0.0799, 0.2747], ["Ir", "4e", 0, 0.6238, 0.25], ["F", "4e", 0, 0.9335, 0.25], ["F", "8f", 0.0944, 0.3537, 0.0314], ["F", "8f", 0.1178, 0.3688, 0.361], ["F", "8f", 0.1594, 0.3005, 0.7852]], "relaxed_in": "r²SCAN", "starting_structure": "a calculated one from the Alexandria database"}, "values": {"r²SCAN_gap_without_the_coupling_eV": 1.18, "r²SCAN_gap_with_the_coupling_eV": 1.19, "valence_top_at": "near k = (0.46, 0.01, 0.12)", "conduction_bottom_at": "near k = (0.33, 0, −0.42)", "valence_spin_splitting_meV": 0, "valence_spin_splitting_coefficient_α_eV_Å": 0, "conduction_spin_splitting_meV": 0, "conduction_spin_splitting_coefficient_α_eV_Å": 0}, "ground_state": {"method": "r²SCAN", "program": "dft", "energy_above_hull_meV_per_atom": 70, "magnetic_order": "none"}, "notes_on_the_results": {"notes": ["Without the coupling, neither edge is a threefold level that lies clear of the other bands, so no split-off energy is given."]}, "run_times": {"this_property": ["r²SCAN+SOC single point with band energies (20 atoms, 36 k-points, with a search for the band edges over many further k-points): 19 s on 16 vCPUs (AMD EPYC)."]}}